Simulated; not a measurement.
{"formula": "Cd(BrO3)2·2H2O", "space_group": "P2_12_12_1", "property": "electric field gradients and quadrupole couplings", "method": {"name": "r²SCAN+rVV10", "program": "dft", "known_error": "In our tests on 74 crystals, 83 quadrupole couplings of various elements lay typically 10% from the measured ones, and within 25% four times in five, though small ones can be far off."}, "notes": ["The gradients are for atoms at rest. Vzz is the tensor's principal value of largest size. A coupling is the size of eQVzz/h, for the isotope's tabulated quadrupole moment Q (Stone, IAEA, INDC(NDS)-0833, 2021). A site's number counts its element's sites in the structure's order.", "Our tests had no ²H. Where water or a CH₃, NH₃ or NH₄ group turns, a measured coupling is an average, and can be far smaller.", "The remaining notes are on the crystal's structure and ground state.", "The gap in r²SCAN+rVV10 is typically 20 to 30% too narrow, by our tests."], "caution": "Some of these results are doubtful; see the notes after them.", "values": {"sites": {"Cd": {"Vzz_1e21_V_per_m2": -3.97, "asymmetry": 0.77}, "H1": {"Vzz_1e21_V_per_m2": 3.62, "asymmetry": 0.11, "isotope": "2H", "quadrupole_coupling_size_MHz": 0.25, "highest_NQR_line_MHz": 0.195}, "H2": {"Vzz_1e21_V_per_m2": 3.61, "asymmetry": 0.08, "isotope": "2H", "quadrupole_coupling_size_MHz": 0.25, "highest_NQR_line_MHz": 0.192}, "H3": {"Vzz_1e21_V_per_m2": 3.47, "asymmetry": 0.1, "isotope": "2H", "quadrupole_coupling_size_MHz": 0.24, "highest_NQR_line_MHz": 0.186}, "H4": {"Vzz_1e21_V_per_m2": 3.58, "asymmetry": 0.13, "isotope": "2H", "quadrupole_coupling_size_MHz": 0.248, "highest_NQR_line_MHz": 0.194}, "Br1": {"Vzz_1e21_V_per_m2": -46.4, "asymmetry": 0.05, "Vzz_axis": "at 64° to its shortest bond (to O)", "isotope": "79Br", "quadrupole_coupling_size_MHz": 346, "highest_NQR_line_MHz": 173}, "Br2": {"Vzz_1e21_V_per_m2": -45.6, "asymmetry": 0.02, "Vzz_axis": "at 64° to its shortest bond (to O)", "isotope": "79Br", "quadrupole_coupling_size_MHz": 340, "highest_NQR_line_MHz": 170}, "O1": {"Vzz_1e21_V_per_m2": 19.5, "asymmetry": 0.17, "isotope": "17O", "quadrupole_coupling_size_MHz": 12.1, "highest_NQR_line_MHz": 3.61}, "O2": {"Vzz_1e21_V_per_m2": 19.1, "asymmetry": 0.13, "isotope": "17O", "quadrupole_coupling_size_MHz": 11.8, "highest_NQR_line_MHz": 3.54}, "O3": {"Vzz_1e21_V_per_m2": 19.3, "asymmetry": 0.11, "isotope": "17O", "quadrupole_coupling_size_MHz": 12.0, "highest_NQR_line_MHz": 3.58}, "O4": {"Vzz_1e21_V_per_m2": 19.1, "asymmetry": 0.1, "isotope": "17O", "quadrupole_coupling_size_MHz": 11.8, "highest_NQR_line_MHz": 3.53}, "O5": {"Vzz_1e21_V_per_m2": 19.5, "asymmetry": 0.18, "isotope": "17O", "quadrupole_coupling_size_MHz": 12.0, "highest_NQR_line_MHz": 3.59}, "O6": {"Vzz_1e21_V_per_m2": 19.1, "asymmetry": 0.05, "isotope": "17O", "quadrupole_coupling_size_MHz": 11.8, "highest_NQR_line_MHz": 3.55}, "O7": {"Vzz_1e21_V_per_m2": -13.1, "asymmetry": 0.76, "isotope": "17O", "quadrupole_coupling_size_MHz": 8.09, "highest_NQR_line_MHz": 2.23}, "O8": {"Vzz_1e21_V_per_m2": -11.8, "asymmetry": 0.94, "isotope": "17O", "quadrupole_coupling_size_MHz": 7.28, "highest_NQR_line_MHz": 1.95}}}, "structure": {"cell": {"a": 6.038, "b": 9.138, "c": 12.322}, "sites": [["Cd", "4a", 0.0626, 0.0785, 0.283], ["H", "4a", 0.1451, 0.4735, 0.6155], ["H", "4a", 0.1391, 0.9154, 0.0999], ["H", "4a", 0.2407, 0.9346, 0.5803], ["H", "4a", 0.3025, 0.5911, 0.5746], ["Br", "4a", 0.1737, 0.6499, 0.8848], ["Br", "4a", 0.2043, 0.2114, 0.8863], ["O", "4a", 0.0756, 0.7883, 0.3034], ["O", "4a", 0.1099, 0.7566, 0.7798], ["O", "4a", 0.0882, 0.2701, 0.4236], ["O", "4a", 0.19, 0.7646, 0.51], ["O", "4a", 0.1539, 0.0312, 0.8859], ["O", "4a", 0.2454, 0.5086, 0.3313], ["O", "4a", 0.2981, 0.4864, 0.5913], ["O", "4a", 0.2414, -0.0144, 0.1327]], "relaxed_in": "r²SCAN+rVV10", "starting_structure": "a calculated one from the Materials Project"}, "ground_state": {"method": "r²SCAN+rVV10", "program": "dft", "energy_above_hull_meV_per_atom": 99, "magnetic_order": "none"}, "notes_on_the_results": {"notes": ["By Löwdin's projections, Br1's p orbital along the axis of Vzz holds 1.35 electrons, and the two across it 0.94 each on average; Br2's p orbital along the axis of Vzz holds 1.33 electrons, and the two across it 0.95 each on average. These counts move charge from anions to cations, so they compare only between sites with like neighbours, and to about 0.03 electron. In our tests such counts followed large changes of a gradient, but not always those of about 10%.", "Where the asymmetry is near 1, Vzz's sign and axis say little.", "The remaining notes are on the crystal's structure and ground state.", "The crystal's relaxation moved far from the starting structure."]}, "run_times": {"this_property": ["r²SCAN+rVV10 single point with electric field gradients (60 atoms, 60 k-points): 30 s on 16 vCPUs (AMD EPYC).", "r²SCAN+rVV10 single point (60 atoms, 60 k-points): 63 s on 16 vCPUs (AMD EPYC).", "Together these used 25 vCPU-minutes."]}}